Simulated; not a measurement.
{"formula": "Li2CdPuCl8", "space_group": "P2/m", "property": "magnetic ground state among collinear orders", "method": {"name": "r²SCAN+rVV10", "program": "dft", "known_error": "On compounds of Ce, Yb and the actinides in our tests, it told rightly whether a magnet has a net moment or is an antiferromagnet in 29 of 41, and gave moments to 30 of 43 that have no magnetic order."}, "notes": ["The moments are spins alone, and a site's is that within a sphere whose radius is about 0.4 of its atom's shortest bond.", "A label such as Cl2 counts that element's sites, in the structure's order.", "The values with spin–orbit coupling rest on a further run, with no atom moved and the spins started along c. All the others leave it out. A small change in an actinide's spin doesn't show that the coupling matters little.", "A partly filled 5f shell has several states in r²SCAN, and a calculation can end in one that is up to 0.1 eV per atom above the lowest, with another gap and another ranking of the magnetic orders.", "The moments on plutonium are the spins alone, without the orbital moment, which opposes the spin and is usually as large or larger. The real moments on plutonium, and their order, may be quite different, or they may vanish.", "r²SCAN puts the filled 5f levels of plutonium too high and the empty ones too low, so the real gap may be much wider than r²SCAN's, as it was by 1.5 to 2 eV in our tests of three dioxides."], "caution": "Some of these results are doubtful; see the notes after them.", "values": {"magnetic_order": "ferromagnetic", "kind_of_order_is_decided_in_this_method": false, "net_moment_μB_per_formula_unit": 4.0, "magnetisation_T": 0.16, "site_moments_μB": {"Pu": 3.86, "Cl2": -0.03}, "with_spin_orbit": {"sizes_of_spin_moments_μB": {"Pu": 3.66}, "net_spin_moment_μB_per_formula_unit": 3.84}, "without_it_on_the_same_k_points": {"sizes_of_spin_moments_μB": {"Pu": 3.86}, "net_spin_moment_μB_per_formula_unit": 4.0}, "list_of_orders": [{"order": "spins opposed in none of the Pu–Pu pairs at 5.91 Å, none at 6.17 Å and all at 7.88 Å", "energy_meV_per_magnetic_atom": 0.0}, {"order": "parallel spins", "energy_meV_per_magnetic_atom": 0}, {"order": "spins opposed in all of the Pu–Pu pairs at 5.91 Å, all at 6.17 Å and all at 7.88 Å", "energy_meV_per_magnetic_atom": 0.3}, {"order": "spins opposed in all of the Pu–Pu pairs at 5.91 Å, all at 6.17 Å and none at 7.88 Å", "energy_meV_per_magnetic_atom": 0.3}]}, "structure": {"cell": {"a": 5.909, "b": 7.881, "c": 6.167, "beta": 92.78}, "sites": [["Li", "2i", 0, 0.2234, 0], ["Cd", "1g", 0.5, 0, 0.5], ["Pu", "1h", 0.5, 0.5, 0.5], ["Cl", "2m", 0.2281, 0, 0.1735], ["Cl", "2n", 0.2256, 0.5, 0.1632], ["Cl", "4o", 0.2643, 0.2566, 0.6706]], "relaxed_in": "r²SCAN+rVV10", "starting_structure": "a calculated one from the Alexandria database"}, "ground_state": {"method": "r²SCAN+rVV10", "program": "dft", "energy_above_hull_meV_per_atom": 46}, "notes_on_the_results": {"notes": ["By their coarse meshes of k-points, the list's energies can be several meV off.", "The magnetic order is undecided, since the lowest states are too close to rank with confidence. One of them has opposed spins and no net moment, and the values are for another.", "This is the lowest state found from 12 collinear starts. The list's distances and energies, per Pu, are from rougher runs with fewer k-points, on the structure relaxed from parallel spins. With the full k-points, and relaxed only where that promised a gain, the best other state lies within 0.1 meV per Pu of it. In the rougher runs, an opposed order at +1.3 meV per Pu has a gap in r²SCAN+rVV10 that is 0.18 eV wider than parallel spins'. The list leaves out further states, from +1.0 up."]}}